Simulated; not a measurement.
{"material": "Nb(110) on MoSi₂(101) (molybdenum disilicide structure)", "family": "metal films on ceramics with which they would react", "design": {"metal": "Nb(110)", "substrate": "MoSi2(101)"}, "interface": "Nb(110) on MoSi₂(101) (molybdenum disilicide structure)", "metal_structure": "bcc", "model": "A clean film on a clean face, at 0 K. It is strained to a common cell with at least six of its atoms to a layer, and never to a smaller one or a multiple of that, even where the two lattices match, so it usually meets the face at many different sites. The work of adhesion is the work to part them, or twice the metal's surface energy if that is less. The contact angle follows from it by the Young–Dupré equation.", "method": "r²SCAN+rVV10 with PAW at 450 eV, in the DFT code. The learned potential PET-MAD searched for the face's reconstruction and the film's placing, and DFT relaxed the lowest that it found, with the ceramic's lower half held and the film's outer layers rigid. There is no dipole correction. Each material's crystal and surface energy, and an insulator's band edges, were calculated once beforehand, and aren't among this design's timed runs.", "check_against_measurements": {"summary": "This method failed its check. On 45 pairs that would react, changes in the work of adhesion were 1.3 J/m² from those of liquid drops, mostly read at second hand, where 0.45 was allowed and predicting none gives 0.94. Under half of the large changes had the right sign. The drops' works were divided by 0.78, for temperature. A real drop lies on the products of its reaction, while this film lies on the unreacted crystal. The angle was not scored, and the height and any barrier are unchecked.", "properties": {}}, "work_of_adhesion_J_per_m2": 4.14, "work_to_part_J_per_m2": 4.14, "work_to_part_before_sides_relax_J_per_m2": 4.63, "work_to_part_by_PET_MAD_J_per_m2": 3.72, "given_back_as_sides_relax_J_per_m2": {"film": 0.31, "ceramic": 0.18}, "contact_angle_degrees": 48, "metal_surface_energy_J_per_m2": 2.48, "ceramic_surface_energy_mean_of_both_faces_J_per_m2": 2.61, "first_layer_above_highest_ceramic_atom_angstrom": 1.94, "first_layer_to_nearest_ceramic_atom": {"Nb–Si": {"least_angstrom": 2.45, "mean_angstrom": 2.6, "film_atoms": 11, "film_atoms_near_the_least": 9, "near_means_within_angstrom": 0.35}, "Nb–Mo": {"least_angstrom": 2.83, "mean_angstrom": 3.22, "film_atoms": 11, "film_atoms_near_the_least": 5, "near_means_within_angstrom": 0.35}}, "in_the_top_angstrom_of_a_cell_of_the_bare_face": "1 Si and 1 Mo", "area_angstrom2": 80.9, "film_principal_strains": [-0.0104, -0.0318], "angle_as_laid_between_film_shortest_in_plane_bond_and_face_shortest_repeat_degrees": 33.4, "k_mesh": [6, 2, 1], "crystals": ["MoSi₂ is indexed in I4/mmm, with a = 3.197 Å, c = 7.811 Å, as DFT relaxed it. It started from the Crystallography Open Database's entry 1010282, which PET-MAD relaxed first."], "structure_relaxed_by_PET_MAD": {"cell_angstrom": [[-3.38, 2.989, 0.0], [-13.554, -11.958, 0.0], [0.0, 0.0, 27.841]], "elements": ["Si", "Si", "Si", "Si", "Si", "Si", "Mo", "Mo", "Mo", "Mo", "Mo", "Mo", "Si", "Si", "Si", "Si", "Si", "Si", "Si", "Si", "Si", "Si", "Si", "Si", "Mo", "Mo", "Mo", "Mo", "Mo", "Mo", "Si", "Si", "Si", "Si", "Si", "Si", "Si", "Si", "Si", "Si", "Si", "Si", "Mo", "Mo", "Mo", "Mo", "Mo", "Mo", "Si", "Si", "Si", "Si", "Si", "Si", "Nb", "Nb", "Nb", "Nb", "Nb", "Nb", "Nb", "Nb", "Nb", "Nb", "Nb", "Nb", "Nb", "Nb", "Nb", "Nb", "Nb", "Nb", "Nb", "Nb", "Nb", "Nb", "Nb", "Nb", "Nb", "Nb", "Nb", "Nb", "Nb", "Nb", "Nb", "Nb", "Nb", "Nb", "Nb", "Nb", "Nb", "Nb", "Nb", "Nb", "Nb", "Nb", "Nb", "Nb"], "positions_angstrom": [[-12.334, -10.71, 5.5], [-10.069, -4.731, 5.5], [-11.201, -7.721, 5.5], [-5.556, -4.731, 5.5], [-3.292, 1.248, 5.5], [-4.424, -1.742, 5.5], [-13.496, -6.853, 6.389], [-7.851, -3.863, 6.389], [-8.983, -6.853, 6.389], [-6.719, -0.874, 6.389], [-14.628, -9.842, 6.389], [-2.206, -0.874, 6.389], [-12.416, -8.97, 7.295], [-10.152, -2.992, 7.295], [-11.284, -5.981, 7.295], [-5.639, -2.992, 7.295], [-16.929, -8.97, 7.295], [-4.507, -0.002, 7.295], [-14.665, -8.119, 8.276], [-9.02, -5.129, 8.276], [-10.152, -8.119, 8.276], [-7.888, -2.14, 8.276], [-2.243, 0.85, 8.276], [-3.375, -2.14, 8.276], [-12.406, -7.266, 9.281], [-6.761, -4.276, 9.281], [-11.273, -4.276, 9.281], [-5.628, -1.287, 9.281], [-13.538, -10.255, 9.281], [-4.496, 1.703, 9.281], [-11.288, -9.388, 10.312], [-9.042, -3.404, 10.246], [-10.181, -6.394, 10.316], [-4.516, -3.391, 10.272], [-15.784, -9.44, 10.273], [-3.367, -0.433, 10.317], [-13.488, -8.542, 11.236], [-7.909, -5.546, 11.236], [-12.382, -5.525, 11.288], [-6.751, -2.527, 11.155], [-1.068, 0.318, 11.286], [-5.596, 0.367, 11.246], [-12.37, -10.767, 12.186], [-10.125, -4.609, 12.243], [-11.307, -7.64, 12.281], [-5.706, -4.656, 12.129], [-3.296, 1.21, 12.302], [-4.533, -1.748, 12.278], [-13.625, -6.753, 13.146], [-7.822, -3.659, 12.994], [-9.068, -6.771, 13.154], [-6.958, -1.005, 13.159], [-14.521, -9.885, 12.996], [-2.294, -1.164, 13.163], [-6.509, 0.298, 15.268], [-5.799, -2.647, 14.926], [-8.584, -2.386, 15.077], [-7.954, -5.208, 15.024], [-10.752, -5.039, 14.98], [-10.15, -7.721, 15.271], [-12.819, -7.283, 15.464], [-12.392, -9.76, 14.944], [-15.342, -9.336, 15.237], [-14.631, -12.0, 15.033], [-3.856, 0.078, 14.986], [-2.077, -1.498, 17.534], [-4.828, -1.289, 17.519], [-7.566, -1.077, 17.539], [-6.906, -3.82, 17.463], [-9.66, -3.585, 17.515], [-9.01, -6.268, 17.539], [-11.764, -5.963, 17.642], [-11.255, -8.721, 17.671], [-14.093, -8.388, 17.664], [-13.523, -11.036, 17.56], [-16.302, -10.772, 17.549], [-6.486, 0.174, 20.011], [-5.875, -2.543, 20.011], [-8.643, -2.271, 20.011], [-8.032, -4.989, 20.011], [-10.8, -4.717, 20.011], [-10.189, -7.435, 20.011], [-12.958, -7.163, 20.011], [-12.346, -9.881, 20.011], [-15.115, -9.609, 20.011], [-14.503, -12.327, 20.011], [-3.718, -0.097, 20.011], [-2.027, -1.592, 22.341], [-4.796, -1.32, 22.341], [-7.565, -1.048, 22.341], [-6.953, -3.766, 22.341], [-9.722, -3.494, 22.341], [-9.11, -6.212, 22.341], [-11.879, -5.94, 22.341], [-11.267, -8.658, 22.341], [-14.036, -8.386, 22.341], [-13.424, -11.104, 22.341], [-16.193, -10.832, 22.341]]}, "structure_relaxed_by_DFT": {"cell_angstrom": [[-3.38, 2.989, 0.0], [-13.554, -11.958, 0.0], [0.0, 0.0, 27.841]], "elements": ["Si", "Si", "Si", "Si", "Si", "Si", "Mo", "Mo", "Mo", "Mo", "Mo", "Mo", "Si", "Si", "Si", "Si", "Si", "Si", "Si", "Si", "Si", "Si", "Si", "Si", "Mo", "Mo", "Mo", "Mo", "Mo", "Mo", "Si", "Si", "Si", "Si", "Si", "Si", "Si", "Si", "Si", "Si", "Si", "Si", "Mo", "Mo", "Mo", "Mo", "Mo", "Mo", "Si", "Si", "Si", "Si", "Si", "Si", "Nb", "Nb", "Nb", "Nb", "Nb", "Nb", "Nb", "Nb", "Nb", "Nb", "Nb", "Nb", "Nb", "Nb", "Nb", "Nb", "Nb", "Nb", "Nb", "Nb", "Nb", "Nb", "Nb", "Nb", "Nb", "Nb", "Nb", "Nb", "Nb", "Nb", "Nb", "Nb", "Nb", "Nb", "Nb", "Nb", "Nb", "Nb", "Nb", "Nb", "Nb", "Nb", "Nb", "Nb"], "positions_angstrom": [[-12.334, -10.71, 5.5], [-10.069, -4.731, 5.5], [-11.201, -7.721, 5.5], [-5.556, -4.731, 5.5], [-3.292, 1.248, 5.5], [-4.424, -1.742, 5.5], [-13.496, -6.853, 6.389], [-7.851, -3.863, 6.389], [-8.983, -6.853, 6.389], [-6.719, -0.874, 6.389], [-14.628, -9.842, 6.389], [-2.206, -0.874, 6.389], [-12.416, -8.97, 7.295], [-10.152, -2.992, 7.295], [-11.284, -5.981, 7.295], [-5.639, -2.992, 7.295], [-16.929, -8.97, 7.295], [-4.507, -0.002, 7.295], [-14.665, -8.119, 8.276], [-9.02, -5.129, 8.276], [-10.152, -8.119, 8.276], [-7.888, -2.14, 8.276], [-2.243, 0.85, 8.276], [-3.375, -2.14, 8.276], [-12.406, -7.266, 9.281], [-6.761, -4.276, 9.281], [-11.273, -4.276, 9.281], [-5.628, -1.287, 9.281], [-13.538, -10.255, 9.281], [-4.496, 1.703, 9.281], [-11.284, -9.391, 10.29], [-9.04, -3.406, 10.234], [-10.178, -6.398, 10.294], [-4.517, -3.39, 10.264], [-15.789, -9.438, 10.257], [-3.377, -0.433, 10.304], [-13.51, -8.547, 11.222], [-7.927, -5.54, 11.214], [-12.402, -5.518, 11.262], [-6.776, -2.518, 11.152], [-1.09, 0.338, 11.267], [-5.623, 0.375, 11.24], [-12.396, -10.756, 12.167], [-10.144, -4.598, 12.224], [-11.338, -7.629, 12.272], [-5.73, -4.642, 12.126], [-3.317, 1.234, 12.29], [-4.557, -1.724, 12.281], [-13.677, -6.75, 13.106], [-7.876, -3.674, 12.948], [-9.087, -6.769, 13.12], [-6.994, -0.991, 13.142], [-14.541, -9.887, 12.982], [-2.31, -1.091, 13.115], [-6.491, 0.31, 15.22], [-5.788, -2.676, 14.879], [-8.57, -2.42, 15.059], [-7.919, -5.225, 14.976], [-10.746, -5.042, 14.955], [-10.125, -7.736, 15.232], [-12.822, -7.272, 15.388], [-12.442, -9.748, 14.926], [-15.387, -9.29, 15.199], [-14.669, -11.991, 15.05], [-3.865, 0.092, 14.978], [-2.108, -1.498, 17.518], [-4.838, -1.318, 17.481], [-7.571, -1.062, 17.5], [-6.889, -3.821, 17.423], [-9.652, -3.575, 17.469], [-8.999, -6.276, 17.504], [-11.744, -5.978, 17.596], [-11.253, -8.733, 17.598], [-14.089, -8.375, 17.616], [-13.542, -11.015, 17.508], [-16.337, -10.751, 17.515], [-6.487, 0.176, 19.913], [-5.875, -2.542, 19.913], [-8.644, -2.27, 19.913], [-8.033, -4.988, 19.913], [-10.801, -4.716, 19.913], [-10.19, -7.434, 19.913], [-12.958, -7.162, 19.913], [-12.347, -9.88, 19.913], [-15.116, -9.608, 19.913], [-14.504, -12.325, 19.913], [-3.718, -0.096, 19.913], [-2.028, -1.59, 22.243], [-4.797, -1.319, 22.243], [-7.566, -1.047, 22.243], [-6.954, -3.765, 22.243], [-9.723, -3.493, 22.243], [-9.111, -6.211, 22.243], [-11.88, -5.939, 22.243], [-11.268, -8.656, 22.243], [-14.037, -8.385, 22.243], [-13.425, -11.102, 22.243], [-16.194, -10.831, 22.243]]}, "notes_on_the_results": {"warnings": ["By PET-MAD's energies of known phases, these two would react, by 0.41 eV an atom. This is their contact before any new phase has grown."]}, "run_times": ["search of a film's placings with PET-MAD (98 atoms): 76 s on 16 vCPUs (AMD EPYC).", "r²SCAN+rVV10 relaxation of a slab, 5 runs (44 to 98 atoms): 79 to 409 s each on 16 vCPUs (Intel Xeon)."]}